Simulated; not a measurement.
{"formula": "Cu2CoSiS4", "space_group": "I-42m", "property": "magnetic ordering temperature, exchange couplings and magnons", "method": {"name": "r²SCAN linear response, with a classical Monte Carlo", "program": "The DFT code and UppASD 6.0.2"}, "notes": ["These values belong to the calculated collinear order, which may well not be the real one, and another order would have others.", "The spins are turned slightly, with all the electrons free to relax, and the energy is mapped on E = −Σ J e·e over pairs of unit vectors, so a positive J favours parallel spins.", "The model leaves out anisotropy, which can hold a collinear order against a small gain.", "The Curie–Weiss temperature is much rougher than an ordering temperature, and can have the wrong sign where couplings compete.", "A coupling's neighbours are the number of such pairs that an atom of its first site has, on average.", "With the same couplings, quantum spins S would have mean-field and Curie–Weiss temperatures (S + 1)/S times as large as these classical ones.", "The remaining notes are on the crystal's structure and ground state.", "r²SCAN can choose the wrong magnetic order, or give one to a crystal that really has none."], "caution": "The crystal's structure or ground state is in some doubt; see the notes after the results.", "structure": {"cell": {"a": 5.195, "c": 10.418}, "sites": [["Cu", "4d", 0, 0.5, 0.25], ["Co", "2a", 0, 0, 0], ["Si", "2b", 0, 0, 0.5], ["S", "8i", 0.2376, 0.2376, 0.3785]], "relaxed_in": "r²SCAN", "starting_structure": "a measured one from the Crystallography Open Database"}, "values": {"neel_temperature_K": 29, "mean_field_temperature_K": 73, "curie_weiss_temperature_K": -98, "model_keeps_the_order": false, "magnon_bandwidth_meV": null, "mean_spins_with_what_they_induce_μB": {"Co": 2.94}, "chief_couplings": [{"pair": "Co–Co", "distance_Å": 5.2, "neighbours": 4, "spins": "half opposed", "J_meV": -0.62}, {"pair": "Co–Co", "distance_Å": 6.37, "neighbours": 8, "spins": "half opposed", "J_meV": -0.36}, {"pair": "Co–Co", "distance_Å": 7.35, "neighbours": 4, "spins": "opposed", "J_meV": -4.73}, {"pair": "Co–Co", "distance_Å": 9.73, "neighbours": 16, "spins": "half opposed", "J_meV": -0.09}]}, "ground_state": {"method": "r²SCAN", "program": "dft", "energy_above_hull_meV_per_atom": 0, "magnetic_order": "antiferromagnetic"}, "notes_on_the_results": {"notes": ["In this calculation it is an insulator.", "All of one atom's couplings add up to: Co +18.6 meV. In such a sum each counts as positive where it favours this order. The model fades them out between 7 and 14 Å, and each sum is of the faded ones, though the chief couplings are given whole. In the model, parallel spins lie 22 meV per spin above this order, with the structure held.", "Cooling periodic samples in UppASD finds nothing that counts as another order, but minimising the model's energy in our own scripts finds a coplanar state, such as a spiral, 0.02 meV per spin below this order. That gain is 0.2% of that state's energy. In that state the Co–Co pairs at 6.37 Å that are parallel in this order have a mean cosine of −0.03, and the Co–Co pairs at 6.37 Å that are opposed in this order have a mean cosine of −0.03.", "In a classical Monte Carlo (UppASD) a sample that wasn't shaped for the lower state orders at 29 K, against 73 K in mean field. That state isn't the collinear order that was calculated, but is nearly level with it and has no net moment either, so those temperatures are taken for the crystal's. In one direction its order has next to no stiffness, since its layers or chains are hardly coupled or since couplings cancel, and a lone layer or chain of such spins never quite orders. So the Monte Carlo's figure is only an estimate: the temperature at which the order spreads across the finite sample that was simulated, or across one of its layers. Whether and where the real crystal orders would depend on its anisotropy and on quantum fluctuations, which are left out.", "The response is on a k-mesh of 120 points, with a smearing of 0.05 eV.", "The remaining notes are on the crystal's structure and ground state.", "Without a U, the gap in r²SCAN of a compound with moments on an open d shell can be several times too narrow."]}, "run_times": {"this_property": ["r²SCAN single point (16 atoms, 64 k-points, spin-polarised, light settings): 20 s on 16 vCPUs (Intel Xeon).", "r²SCAN single point with exchange couplings (16 atoms, 120 k-points, spin-polarised): 3.4 min on 16 vCPUs (Intel Xeon).", "UppASD, classical Heisenberg Monte Carlo temperature scan with the model's ground state and spin waves (2 spins and 70 couplings per cell, supercells of some thousands of spins): 1.7 min on 2 vCPUs (AMD EPYC).", "Together these used 62 vCPU-minutes."]}}